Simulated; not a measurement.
{"film": "amorphous In–Ga–Zn oxide (In:Ga:Zn = 2:3:1)", "defect": "one H in an oxygen vacancy", "method": "Plane-wave PAW DFT in VASP 6.6.1, with the potentials In_d, Ga_d_GW, Zn, O and H, at 450 eV, in a periodic amorphous cell of about 72 metal atoms, made self-consistent at the one k-point (¼, ¼, ¼). Each run begins with a rough one in PBEsol, which in a charged cell gives a BRMIX warning, as it starts from neutral atoms. Every run is a single point at a structure that r²SCAN relaxed in our DFT code, in a cell that a learned potential had quenched. A defect's structure is a minimum from a search about one site. It needn't be the lowest there, nor its charge the stable one. The cell has one defect for about 100 O, and a uniform background cancels any charge. Its O are matched to the perfect film's by the least movement, which also names any vacant site, and a distance from the defect is from the nearest of that site and its H. r²SCAN and LAK are meta-GGAs, and HSE06 is a screened hybrid. A hyperfine coupling, as ESR or ENDOR sees it, is between the cell's one unpaired electron and a nucleus, with the atoms at rest, scalar relativity and no spin–orbit coupling. It has an isotropic (Fermi contact) part and a dipolar one, and its principal values include both. The core's polarisation is included for O, and left out for the metals. The nuclear g-factors are 5.586 for ¹H, −0.758 for ¹⁷O, 1.231 for ¹¹⁵In, 1.344 for ⁶⁹Ga and 0.350 for ⁶⁷Zn, from PySCF's table. An atom's spin is that within its own sphere, so the atoms' spins add up to less than one, and H's small sphere holds only about 37% of a neutral H atom's. The spread is the share of the atoms over which the spin lies, by the participation ratio of their spins' sizes. The pattern's standard deviation is that in field of all the ESR lines together, resolved splittings included, from the couplings of all the cell's In, Ga and H, taken as those isotopes, over all directions, at a g of 2 and in a much greater field. It isn't one line's width, and where one nucleus gives most of it, ESR may see separate lines. In, Ga and Zn count as bonded to O within 2.65, 2.35 and 2.5 Å, and to H within 2.45, 2.2 and 2.25, and H to O within 1.3.", "film's_making": "The film is modelled by 8 cubic, periodic and stoichiometric cells of 174 atoms, with no surface and no hydrogen of their own. A learned potential cooled each from a melt, at 10 K/ps from 1,900 to 700 K, at no pressure. r²SCAN relaxed the cells to zero pressure, though a cube keeps a shear stress of about 1 GPa, and aged them: it put a vacancy (neutral, and +2) or a proton at each O, or a hydride beside each metal atom, relaxed, undid that and relaxed again, and kept any form that was over 0.04 eV lower with no O–O or metal–metal bond. A wider search can still find lower ones. A sputtered or ALD film isn't made so, and its structure may differ.", "known_errors": "Such a form is almost never the stable one, and many sites have none. Of about 2,100, 99% lay over the mean of the two neighbouring charges in HSE06, and a neutral H atom by 1.7 to 3.2 eV. In eight small radicals in r²SCAN, each element's largest principal values were on average within 3% of those of PySCF with all electrons. In another, whose spin lies in a p orbital of O, r²SCAN's isotropic part there was 50% too large, and HSE06's 4%. At a Zn with spin in its d shell, the core's term that is left out can exceed the isotropic coupling. In six defects' cells in r²SCAN, four k-points moved the largest isotropic coupling by at most 3%, though in three the gap closed, so a larger cell, which wasn't tried, might not hold the electron so. LAK's and HSE06's values are at r²SCAN's structure, and would differ at their own. No second code has repeated a film.", "lab_check": "Against the largest principal values at ten nuclei, of interstitial Zn in ZnSe, H in CaF₂, muonium in MgO and the radicals ZnH, GaO and InO, HSE06's median miss was 5%, with eight within 30%, which passes our bars of 15% and three quarters. r²SCAN's was 5%, and LAK's 6%. But the only Ga and In among them, in GaO and InO, were 46 and 68% too small in HSE06, 30 and 44% in r²SCAN, and 10 and 12% in LAK. We found no measured coupling of a vacancy, or in a film.", "series": "Hyperfine couplings: single H atoms in oxygen vacancies in amorphous In–Ga–Zn oxide (In:Ga:Zn = 2:3:1)", "cell": {"name": "cell 7, site 93", "atoms_with_no_defect": "In24 Ga36 Zn12 O102", "side_Å": 12.98, "film's_density_g/cm³": 5.81}, "charge": "0", "hydrogen_is": "H on metal", "metals_about_the_vacant_site_in_the_perfect_film": "In3", "atoms_within_4_Å_of_the_defect_or_described_below,_by_their_numbers_in_this_cell,_xyz_in_Å": "the vacant site: 0.03 0.05 0.03; H 173: 0.00 0.00 0.00; In 0: 0.82 -1.35 -1.13; In 3: -1.98 0.04 -0.65; Ga 26: -0.51 1.58 1.85; O 128: -0.98 -0.97 -2.19; In 10: 1.98 1.81 0.08; O 142: 2.18 0.40 -1.45; O 146: -2.19 -1.08 1.03; O 118: -1.76 1.99 0.36; O 166: 0.31 -1.73 2.45; O 150: -0.41 -3.04 -0.14; O 165: 2.61 0.59 1.61; Ga 58: -1.09 -2.48 1.49; Zn 69: 1.21 -0.07 2.94; O 141: 0.66 3.19 -0.81; O 102: 2.53 -2.19 -0.15; O 124: 0.81 2.90 1.80; Ga 56: -1.18 3.37 -0.72; O 81: 0.47 1.63 -3.35; O 169: -1.76 1.83 3.16", "about_this_form": ["This form is a separate and much higher structure, and not the next lower charge's form with one electron fewer.", "In r²SCAN this form's highest filled level lies over the conduction edge or within 0.3 eV of it, so in a larger cell the band may take its electrons."], "electrons": "one more than O²⁻, OH⁻, H⁻ and H₂ need", "spin's_spread": {"r²SCAN": 0.034, "LAK": 0.032, "HSE06": 0.03}, "atom_with_the_most_spin_in_its_sphere": {"r²SCAN": "Ga 26", "LAK": "Ga 26", "HSE06": "Ga 26"}, "nuclei,_which_are_any_H_and_the_atoms_with_the_most_spin_or_contact_density": [{"nucleus": "¹H of atom 173", "neighbours_(and_how_many_O_each_metal_has)": "In at 1.94 Å (5 O), In at 2.08 Å (4 O); nearest O at 2.59 and 2.65 Å", "spin_in_s,_p_and_d": {"r²SCAN": "0.012 0.001 0.000", "LAK": "0.010 0.002 0.000", "HSE06": "0.010 0.001 0.000"}, "isotropic_coupling_MHz": {"r²SCAN": 48.2, "LAK": 42.3, "HSE06": 40.0}, "principal_values_MHz": {"r²SCAN": [42.4, 43.5, 58.6], "LAK": [36.4, 37.5, 53.1], "HSE06": [33.8, 34.8, 51.4]}}, {"nucleus": "⁶⁹Ga of atom 26", "neighbours": "O at 1.84, 1.87 and 1.98 Å; nearest metal Zn at 2.62 Å", "from_the_defect_Å": 2.44, "in_the_perfect_film": "O at 1.77, 1.84, 1.88 and 1.92 Å; nearest metal Ga at 2.79 Å", "moved_from_there_Å": 2.33, "spin_in_s,_p_and_d": {"r²SCAN": "0.140 0.116 0.005", "LAK": "0.151 0.122 0.003", "HSE06": "0.148 0.120 0.008"}, "isotropic_coupling_MHz": {"r²SCAN": 2753, "LAK": 2987, "HSE06": 2889}, "principal_values_MHz": {"r²SCAN": [2679, 2681, 2898], "LAK": [2905, 2910, 3147], "HSE06": [2810, 2814, 3044]}}, {"nucleus": "¹⁷O of atom 124", "neighbours_(and_how_many_O_each_metal_has)": "Ga at 1.86 Å (4 O), Ga at 1.87 Å (3 O), In at 2.35 Å (5 O)", "from_the_defect_Å": 3.45, "in_the_perfect_film": "Ga at 1.77 Å (4 O), Ga at 1.82 Å (4 O)", "moved_from_there_Å": 1.14, "spin_in_s,_p_and_d": {"r²SCAN": "0.006 0.090 0.000", "LAK": "0.006 0.090 0.000", "HSE06": "0.006 0.091 0.000"}, "isotropic_coupling_MHz": {"r²SCAN": -50.7, "LAK": -54.1, "HSE06": -49.3}, "principal_values_MHz": {"r²SCAN": [-32.3, -32.8, -87.2], "LAK": [-36.8, -37.4, -88.1], "HSE06": [-30.2, -30.9, -86.7]}}, {"nucleus": "¹⁷O of atom 169", "neighbours_(and_how_many_O_each_metal_has)": "Ga at 1.82 Å (4 O), Ga at 1.83 Å (3 O), In at 2.22 Å (6 O)", "from_the_defect_Å": 4.03, "in_the_perfect_film": "Ga at 1.84 Å (4 O), Ga at 1.88 Å (4 O), In at 2.25 Å (6 O)", "moved_from_there_Å": 0.24, "spin_in_s,_p_and_d": {"r²SCAN": "0.005 0.060 0.000", "LAK": "0.005 0.065 0.000", "HSE06": "0.006 0.060 0.000"}, "isotropic_coupling_MHz": {"r²SCAN": -48.1, "LAK": -49.5, "HSE06": -47.1}, "principal_values_MHz": {"r²SCAN": [-35.5, -35.9, -72.9], "LAK": [-37.2, -37.3, -74.2], "HSE06": [-34.1, -34.8, -72.5]}}, {"nucleus": "⁶⁷Zn of atom 69", "neighbours": "O at 1.96, 1.99, 2.04 and 2.07 Å; nearest metal Ga at 2.62 Å", "from_the_defect_Å": 3.15, "in_the_perfect_film": "O at 1.96, 1.98, 2.07 and 2.12 Å; nearest metal Ga at 3.00 Å", "moved_from_there_Å": 0.17, "spin_in_s,_p_and_d": {"r²SCAN": "0.012 0.021 0.031", "LAK": "0.011 0.022 0.029", "HSE06": "0.015 0.024 0.026"}, "isotropic_coupling_MHz": {"r²SCAN": 52.1, "LAK": 46.0, "HSE06": 59.2}, "principal_values_MHz": {"r²SCAN": [41.6, 48.6, 66.1], "LAK": [35.3, 42.0, 60.7], "HSE06": [49.2, 55.1, 73.4]}}, {"nucleus": "¹¹⁵In of atom 0", "from_the_defect_Å": 1.94, "moved_from_there_Å": 0.28, "spin_in_s,_p_and_d": {"r²SCAN": "0.009 0.009 0.003", "LAK": "0.009 0.010 0.003", "HSE06": "0.010 0.009 0.003"}, "isotropic_coupling_MHz": {"r²SCAN": 286, "LAK": 259, "HSE06": 285}, "principal_values_MHz": {"r²SCAN": [275, 275, 308], "LAK": [247, 248, 281], "HSE06": [274, 275, 307]}}, {"nucleus": "¹¹⁵In of atom 3", "neighbours": "O at 2.04, 2.09, 2.09 and 2.20 Å; H at 2.08 Å; nearest metal In at 3.16 Å", "from_the_defect_Å": 2.08, "in_the_perfect_film": "O at 2.06, 2.11, 2.11, 2.14 and 2.18 Å; nearest metal In at 3.18 Å", "moved_from_there_Å": 0.09, "spin_in_s,_p_and_d": {"r²SCAN": "0.003 0.002 0.001", "LAK": "0.002 0.002 0.001", "HSE06": "0.003 0.002 0.001"}, "isotropic_coupling_MHz": {"r²SCAN": 87.2, "LAK": 74.3, "HSE06": 80.2}, "principal_values_MHz": {"r²SCAN": [82.8, 83.9, 94.9], "LAK": [69.8, 70.9, 82.0], "HSE06": [75.8, 77.1, 87.9]}}], "ESR_pattern's_standard_deviation_mT": {"whole": {"r²SCAN": 114.8, "LAK": 122.9, "HSE06": 119.8}, "without_the_nucleus_that_adds_most": {"r²SCAN": 32.8, "LAK": 29.0, "HSE06": 31.7}}, "run_times": ["r²SCAN single point with spin, and hyperfine couplings, in VASP (174 atoms): 1,523 s on 16 vCPUs (Intel Xeon).", "LAK single point with spin, and hyperfine couplings, in VASP (174 atoms): 1,650 s on 16 vCPUs (Intel Xeon).", "HSE06 single point with spin, and hyperfine couplings, in VASP (174 atoms): 5,964 s on 32 vCPUs (Intel Xeon)."]}